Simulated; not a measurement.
{"formula": "TlTaS3", "space_group": "Pnma", "property": "point defect", "of": {"defect": "interstitial Tl"}, "method": {"name": "r²SCAN supercell at one k-point, searched from several starting structures in PBEsol, corrected for its size, and set against HSE06's band edges", "program": "VASP 6.6.1, with our DFT code for the band edges and the permittivity, and pydefect 0.10.1 for the correction"}, "notes": ["Charges from +1 to −1 were calculated, in a supercell of 60 atoms whose images lie 10.0 Å apart. There, at one mean-value k-point, away from Γ, VASP relaxed seven defect structures with PBEsol, and then, with r²SCAN, the best at each charge that the defect held. A relaxation stops, often at its first step in the second functional, once it is predicted to gain under 4 meV more in the first or 8 meV in the second, and that gain is counted. One that runs out of steps may have up to 50 meV left. The size correction (after Kumagai and Oba) uses a static permittivity of 20 to over 200 by axis.", "Only its likeliest places were calculated, so a lower one may have been missed. Only the nearest neighbours are listed, so longer bonds may be left out."], "caution": "Some of these results are doubtful; see the notes after them.", "structure": {"cell": {"a": 9.34, "b": 3.519, "c": 14.456}, "sites": [["Tl", "4c", 0.0253, 0.25, 0.1726], ["Ta", "4c", 0.3389, 0.25, 0.9305], ["S", "4c", 0.2461, 0.25, 0.7875], ["S", "4c", 0.3082, 0.25, 0.5], ["S", "4c", 0.479, 0.25, 0.0982]], "relaxed_in": "r²SCAN", "starting_structure": "a measured one from the Crystallography Open Database"}, "values": {"host_band_gap_eV": 1.09, "stable_charges": null, "transition_levels": [{"charges": "+1/0", "above_valence_band_eV": null, "below_conduction_band_eV": null}], "formation_energy_with_fermi_level_at_valence_band_top_eV": {"+1": 0.67, "0": null}, "formation_energy_with_fermi_level_in_mid_gap_eV": null, "growth_for_these_energies": {"favours_the_defect": "most", "chemical_potentials_from_elements_at_0_K_eV": {"Tl": -0.69}, "in_equilibrium_with": ["solid TlTa₃S₆ (structure by analogy)", "solid Tl₃TaS₄ (structure by analogy)"]}, "opposite_growth": {"chemical_potentials_from_elements_at_0_K_eV": {"Tl": -1.02}, "in_equilibrium_with": ["solid TaS₃"], "adds_to_formation_energy_eV": 0.33}}, "ground_state": {"method": "r²SCAN", "program": "our DFT code", "energy_above_hull_meV_per_atom": 0, "magnetic_order": "none"}, "notes_on_the_results": {"notes": ["Aligned by the mean electrostatic potential, HSE06's valence-band top lies 0.21 eV below r²SCAN's, and its conduction-band bottom 0.16 eV above r²SCAN's, whose gap is 0.73 eV with the supercell's settings. These values leave out spin–orbit coupling, which hardly changes the ground state's gap. Unless it is said below, a deep level stays put while those edges move, so its depth changes by that edge's shift.", "The level (+1/0) isn't settled: at a charge of 0, not every starting structure settled in the search for a distortion that traps its electron. It isn't known whether the defect can turn negative.", "At a charge of +1, it has 5 S at 2.73 to 3.23 Å and 1 Tl at 3.01 Å, and one Tl atom has moved 1.2 Å away from it.", "From its element at 0 K, whatever else that would form, it costs 0.69 eV less.", "These further numbers aren't settled. With a calculated band mass of 0.73 free-electron masses, a hydrogen-like model would bind the electron at a charge of 0 by under 0.01 eV.", "A separate search, for the crystal's doping limits, found this defect lower, with a formation energy at the valence-band top of −0.96 eV at a charge of +4, −0.81 eV at +3 and 0.03 eV at +2. So which charges are stable isn't settled, nor is any level or energy that this undercuts.", "These numbers aren't settled, and are only for information. The charges that came out stable are +1 and 0. With the Fermi level at the valence-band top, the formation energy came out at 1.75 eV or less at a charge of 0. A bound isn't a run's energy, but that of the next charge with a weakly bound carrier added. In mid-gap the formation energy came out at 1.21 eV.", "The remaining notes are on the crystal's structure and ground state.", "Without spin–orbit coupling, a narrow gap in r²SCAN of a compound of Sb, Te, Hg or Tl can be too wide as well as too narrow."], "on_the_method": {"known_error": "This sort of defect wasn't checked systematically, but donors' levels deeper than 0.1 eV were 0.4 eV from measured ones on average, and anion vacancies' 0.6 eV; formation energies were 0.5 eV off for Schottky and Frenkel pairs, nearly all in halides, and a like calculation of neutral oxygen vacancies was 0.8 eV off."}}, "run_times": {"this_property": ["Our DFT code, r²SCAN single point (20 atoms, 20 k-points): 9 s on 4 vCPUs (AMD EPYC).", "Our DFT code, r²SCAN single point (20 atoms, 84 k-points): 19 s on 4 vCPUs (AMD EPYC).", "Our DFT code, HSE06 single point with band energies (20 atoms, 32 k-points, bands at 3 k-points): 2.1 min on 32 vCPUs (AMD EPYC).", "Our DFT code, HSE06 single point (20 atoms, 32 k-points): 93 s on 32 vCPUs (AMD EPYC).", "Our DFT code, r²SCAN single point with band energies (20 atoms, 48 k-points, bands at 4 k-points): 17 s on 4 vCPUs (AMD EPYC).", "Our DFT code, r²SCAN DFPT Γ-point phonons, permittivity and Born charges with their ground state (20 atoms, 84 k-points, 384-point k-mesh for the density and further k-points of its own for the field's response): 4.6 min on 16 vCPUs (AMD EPYC).", "Our DFT code, r²SCAN DFPT Γ-point phonons with their ground state (20 atoms, 330 k-points): 4.2 min on 16 vCPUs (AMD EPYC).", "pydefect, finite-size charge corrections, 8 runs: 2 to 4 s each on 4 vCPUs (AMD EPYC), summing to 27 s.", "Its runs, timed or not, include those on the perfect crystal, and any on an element, but not those behind its hull of competing phases."]}}